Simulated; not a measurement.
{"material": "amorphous SiO₂/largely crystalline HfO₂ with an oxide layer of 50% La and 50% Mg", "family": "dipole layers between amorphous silica and largely crystalline hafnia", "design": {"dopant": "La", "codopant": "Mg", "share": 50}, "added_cations_1e14_per_cm2": {"La": 3.63, "Mg": 3.63}, "method": "Learned potentials made this structure. NEP89 quenched the two films, and PET-MAD relaxed them, and then, with every mass set to 25 u, melted the middle of the stack at 5000 K, held it at 3200 K for 4.5 ps, cooled it to 1400 K in 9 ps and then to 100 K, and relaxed it. r²SCAN at 500 eV (PAW, Γ point, dipole correction) then relaxed it for up to 12 steps, towards 0.12 eV/Å. Atoms tagged 0 stayed where the potentials put them, and those tagged 2 moved as one body. The undoped stacks' and crystalline oxides' values were calculated beforehand in the DFT code, with the same PAW files. A threshold shift is the vacuum step of a blank, which is the same stack with a layer of HfO₂, less this stack's.", "check_against_measurements": "This method missed its check: for six elements, differences between mean shifts were 0.32 V off, where 0.25 was allowed and predicting no change gives 0.44. That supports a large change's direction, and not its size. The other quantities are unchecked.", "limits": "There is no silicon channel, gate metal or fixed charge, and the layer was put at the interface by hand. The potentials have no explicit long-range electrostatics. PET-MAD's energies favour large dipoles more than r²SCAN's do, so it probably exaggerates differences between layers. The slab's free faces can set its gap. The melt's height is fixed by an assumed volume for each oxide, which the added thickness mostly repeats.", "note": "This is one small glass. Its step scatters from glass to glass by 0.6 to 1.2 V, depending on the layer, so only the mean of many is a prediction. A state's shares are as the DFT code divides it among the atoms, and another division would give other shares.", "zero_of_the_shifts": "The blank only adds HfO₂ to HfO₂, which should shift nothing, yet its vacuum step lies 0.26 ± 0.05 V from that of the stack with no layer, for an unknown cause. So the zero of these shifts is unsure by about that much, and those from the blank were mostly more negative than the measured ones.", "threshold_shift_of_all_cells_V": {"mean": -0.512, "standard_error": 0.077, "cells": 128, "mean_from_the_stack_with_no_layer": -0.247}, "r2SCAN": {"vacuum_step_hafnia_less_silica_eV": -0.795, "slab_gap_eV": 4.169, "highest_filled_state_shares": {"O": 0.95, "Si": 0.01, "Hf": 0.03, "Mg": 0.0, "La": 0.01}, "lowest_empty_state_shares": {"O": 0.4, "Si": 0.0, "Hf": 0.6, "Mg": 0.0, "La": 0.0}, "threshold_shift_V": -0.307, "largest_force_left_eV_per_angstrom": 0.096, "dopants": {"La": {"effective_coordination_number": 5.07, "oxygen_bond_angstrom": 2.407, "share_of_its_oxygens_on_Si": 0.5, "share_of_its_oxygens_on_Hf": 0.56}, "Mg": {"effective_coordination_number": 4.15, "oxygen_bond_angstrom": 2.003, "share_of_its_oxygens_on_Si": 0.41, "share_of_its_oxygens_on_Hf": 0.71}}, "Si_O_Si_bridges": 40, "oxygens_on_one_Si": 16, "O_O_bonds": 0}, "structure_from_the_learned_potentials": {"cell_angstrom": [10.5, 10.5, 29.0], "elements": "O Si O Si O O Si Si O Si O Si O O O O Si O O O O Si Si O O O Si O O O O O Si O O O O Si O O O O Si O O Si Si Si O O O Si O O Si O O O O O O Si Si O O O O O Si Si Si Si O O O O O Hf O Hf O Hf O O O O Hf O O O Hf O O O Hf Hf O O O O O Hf O O O Hf O O O O O Hf Hf Hf Hf Hf Hf O O Hf O O O O Hf Hf O Hf O O Hf O Hf O O O O Hf Hf Hf O O O O Mg O O Mg O O La O Mg La O O Mg O La O O La", "tags": "110001111000001110101000011001101010100010010100000011001001111111111100121211121111221212211211111221221222122112122122212212122222111122121211111111111111111111", "positions_angstrom": [[0.7, 1.971, 11.902], [5.467, 8.983, 11.283], [5.775, 4.204, 5.7], [0.482, 7.724, 6.343], [7.397, 4.171, 7.71], [2.692, 3.72, 10.117], [5.677, 10.209, 14.306], [1.752, 6.525, 16.694], [3.946, 9.141, 10.808], [7.151, 4.893, 6.263], [1.87, 5.605, 8.578], [2.647, 4.184, 8.589], [4.549, 8.046, 6.601], [10.038, 4.964, 7.575], [7.237, 2.627, 9.82], [5.751, 7.371, 11.137], [6.495, 6.587, 9.93], [0.224, 9.252, 5.799], [7.866, 7.533, 9.657], [6.677, 8.81, 7.714], [5.71, 9.456, 12.813], [1.114, 0.074, 6.251], [10.056, 5.0, 5.943], [2.691, 8.866, 8.504], [0.391, 0.531, 7.62], [7.227, 6.697, 13.877], [3.639, 3.478, 11.408], [0.072, 7.45, 7.919], [1.223, 1.496, 5.47], [10.179, 5.957, 10.098], [3.79, 4.639, 12.516], [8.544, 4.627, 5.439], [2.453, 9.253, 10.083], [0.797, 4.043, 5.463], [2.17, 0.372, 10.282], [3.434, 2.932, 5.754], [6.59, 9.708, 10.24], [5.918, 7.465, 7.232], [4.088, 4.281, 7.853], [10.306, 6.548, 5.461], [1.045, 4.819, 12.165], [8.363, 1.619, 7.805], [0.286, 5.98, 8.599], [6.889, 5.15, 10.488], [2.669, 10.062, 6.305], [6.611, 3.612, 10.956], [9.507, 0.617, 8.427], [7.537, 9.067, 9.06], [5.611, 6.534, 8.524], [2.092, 7.518, 6.291], [8.942, 9.605, 8.532], [4.738, 3.371, 6.657], [8.725, 1.441, 12.427], [9.721, 1.171, 9.937], [7.131, 2.637, 8.194], [1.788, 3.089, 7.716], [9.587, 7.58, 14.821], [5.706, 2.26, 7.427], [6.842, 6.506, 6.295], [6.929, 3.547, 12.571], [1.245, 8.396, 10.678], [9.716, 2.042, 11.302], [10.148, 5.038, 11.51], [7.277, 5.013, 17.858], [5.076, 3.217, 10.755], [1.475, 8.118, 16.84], [7.117, 0.557, 14.303], [1.833, 10.297, 12.821], [1.998, 0.987, 11.782], [8.696, 7.216, 13.516], [1.808, 2.898, 6.079], [3.081, 8.616, 6.939], [9.093, 0.425, 19.954], [2.024, 8.956, 23.557], [1.816, 7.795, 19.537], [5.524, 8.954, 23.553], [5.476, 0.024, 19.758], [0.247, 6.613, 19.48], [9.174, 7.652, 18.912], [3.775, 2.556, 23.119], [2.125, 2.544, 19.593], [3.915, 1.535, 19.368], [1.915, 6.217, 15.126], [1.996, 5.234, 19.86], [3.777, 4.026, 21.728], [7.276, 4.025, 21.737], [7.259, 1.104, 19.375], [2.033, 6.513, 23.502], [2.043, 0.069, 19.916], [0.274, 4.029, 21.741], [7.274, 2.552, 23.124], [5.587, 1.464, 16.772], [5.716, 2.564, 19.428], [9.024, 6.512, 23.509], [3.6, 6.707, 19.384], [0.432, 1.235, 19.452], [0.07, 2.842, 18.161], [6.68, 7.864, 17.973], [7.868, 2.478, 18.054], [2.028, 3.705, 23.549], [7.278, 1.3, 21.538], [5.497, 9.564, 17.596], [3.782, 6.554, 21.543], [0.267, 1.303, 21.543], [9.575, 2.653, 14.979], [5.527, 5.143, 22.025], [0.272, 9.274, 21.743], [7.277, 6.552, 21.546], [9.104, 5.233, 19.869], [3.773, 9.274, 21.736], [9.022, 3.703, 23.557], [0.259, 1.444, 16.179], [1.977, 3.911, 18.136], [3.776, 7.805, 23.13], [7.804, 2.47, 14.158], [0.274, 7.808, 23.137], [9.024, 5.144, 22.033], [5.426, 5.804, 19.813], [5.526, 1.26, 23.489], [7.274, 7.804, 23.133], [3.773, 1.299, 21.537], [3.574, 0.33, 17.721], [7.276, 9.272, 21.739], [5.526, 6.51, 23.503], [3.671, 1.734, 15.967], [0.273, 2.556, 23.127], [3.878, 3.127, 17.833], [5.525, 10.388, 22.02], [0.276, 6.555, 21.551], [9.022, 8.955, 23.561], [2.023, 10.391, 22.026], [5.522, 3.702, 23.55], [7.283, 6.458, 19.208], [3.031, 5.842, 17.531], [7.385, 10.301, 17.858], [9.862, 10.35, 15.121], [2.022, 1.264, 23.494], [9.023, 10.392, 22.027], [6.09, 3.279, 17.457], [2.027, 5.145, 22.027], [0.565, 5.651, 17.561], [9.02, 1.261, 23.5], [1.919, 0.617, 15.491], [0.262, 0.126, 17.762], [9.926, 7.856, 10.931], [5.707, 9.208, 15.593], [4.408, 0.661, 14.418], [2.244, 9.346, 18.309], [9.383, 3.648, 11.134], [1.748, 2.983, 16.277], [8.883, 8.83, 16.945], [4.056, 3.519, 15.048], [8.751, 10.254, 13.44], [5.554, 5.14, 14.045], [6.794, 3.644, 15.4], [9.32, 6.115, 12.407], [9.0, 4.046, 18.249], [3.135, 2.119, 12.16], [1.937, 4.101, 14.093], [4.09, 8.331, 18.405], [8.925, 8.563, 12.524], [1.27, 9.005, 14.503]]}, "structure_after_r2SCAN": {"cell_angstrom": [10.5, 10.5, 29.0], "elements": "O Si O Si O O Si Si O Si O Si O O O O Si O O O O Si Si O O O Si O O O O O Si O O O O Si O O O O Si O O Si Si Si O O O Si O O Si O O O O O O Si Si O O O O O Si Si Si Si O O O O O Hf O Hf O Hf O O O O Hf O O O Hf O O O Hf Hf O O O O O Hf O O O Hf O O O O O Hf Hf Hf Hf Hf Hf O O Hf O O O O Hf Hf O Hf O O Hf O Hf O O O O Hf Hf Hf O O O O Mg O O Mg O O La O Mg La O O Mg O La O O La", "tags": "110001111000001110101000011001101010100010010100000011001001111111111100121211121111221212211211111221221222122112122122212212122222111122121211111111111111111111", "positions_angstrom": [[0.731, 1.855, 11.968], [5.468, 8.956, 11.209], [5.775, 4.204, 5.7], [0.482, 7.724, 6.343], [7.397, 4.171, 7.71], [2.69, 3.697, 10.094], [5.687, 10.21, 14.153], [1.742, 6.403, 16.423], [3.961, 9.115, 10.727], [7.151, 4.893, 6.263], [1.87, 5.605, 8.578], [2.647, 4.184, 8.589], [4.549, 8.046, 6.601], [10.038, 4.964, 7.575], [7.286, 2.6, 9.805], [5.761, 7.351, 11.088], [6.52, 6.564, 9.907], [0.224, 9.252, 5.799], [7.881, 7.527, 9.621], [6.677, 8.81, 7.714], [5.732, 9.423, 12.71], [1.114, 0.074, 6.251], [10.056, 5.0, 5.943], [2.691, 8.866, 8.504], [0.391, 0.531, 7.62], [7.187, 6.804, 13.811], [3.704, 3.497, 11.33], [0.072, 7.45, 7.919], [1.223, 1.496, 5.47], [10.131, 5.984, 10.078], [3.871, 4.68, 12.395], [8.544, 4.627, 5.439], [2.465, 9.299, 10.059], [0.797, 4.043, 5.463], [2.244, 0.435, 10.201], [3.434, 2.932, 5.754], [6.601, 9.717, 10.214], [5.918, 7.465, 7.232], [4.088, 4.281, 7.853], [10.306, 6.548, 5.461], [1.093, 4.917, 12.031], [8.363, 1.619, 7.805], [0.286, 5.98, 8.599], [6.936, 5.128, 10.445], [2.669, 10.062, 6.305], [6.638, 3.594, 10.912], [9.507, 0.617, 8.427], [7.537, 9.067, 9.06], [5.611, 6.534, 8.524], [2.092, 7.518, 6.291], [8.942, 9.605, 8.532], [4.738, 3.371, 6.657], [8.712, 1.365, 12.311], [9.803, 1.13, 9.919], [7.131, 2.637, 8.194], [1.788, 3.089, 7.716], [9.63, 7.467, 14.675], [5.706, 2.26, 7.427], [6.842, 6.506, 6.295], [6.959, 3.486, 12.499], [1.223, 8.472, 10.626], [9.778, 1.989, 11.282], [10.144, 5.017, 11.467], [7.346, 4.942, 17.531], [5.109, 3.206, 10.634], [1.437, 7.988, 16.605], [7.199, 0.4, 14.238], [2.119, 10.21, 12.676], [2.101, 0.978, 11.736], [8.693, 7.122, 13.4], [1.808, 2.898, 6.079], [3.081, 8.616, 6.939], [9.107, 0.23, 19.631], [2.042, 8.75, 23.237], [1.841, 7.609, 19.266], [5.543, 8.748, 23.233], [5.507, -0.154, 19.449], [0.262, 6.448, 19.184], [9.194, 7.508, 18.667], [3.794, 2.35, 22.799], [2.116, 2.366, 19.312], [3.927, 1.398, 19.101], [1.94, 6.185, 14.844], [2.011, 5.054, 19.552], [3.796, 3.82, 21.408], [7.295, 3.819, 21.417], [7.289, 0.959, 19.063], [2.052, 6.307, 23.181], [2.043, -0.112, 19.605], [0.292, 3.823, 21.42], [7.292, 2.346, 22.803], [5.631, 1.46, 16.526], [5.722, 2.403, 19.209], [9.042, 6.306, 23.188], [3.615, 6.517, 19.086], [0.442, 1.065, 19.147], [0.096, 2.675, 17.853], [6.698, 7.734, 17.712], [7.876, 2.406, 17.845], [2.046, 3.499, 23.229], [7.297, 1.094, 21.217], [5.501, 9.397, 17.403], [3.801, 6.348, 21.222], [0.285, 1.097, 21.222], [9.588, 2.545, 14.816], [5.546, 4.937, 21.705], [0.29, 9.068, 21.423], [7.296, 6.346, 21.226], [9.142, 5.052, 19.549], [3.791, 9.068, 21.416], [9.041, 3.497, 23.237], [0.342, 1.28, 15.888], [1.978, 3.747, 17.866], [3.794, 7.599, 22.809], [7.804, 2.351, 14.064], [0.292, 7.602, 22.816], [9.043, 4.938, 21.712], [5.451, 5.597, 19.47], [5.544, 1.054, 23.169], [7.293, 7.598, 22.813], [3.792, 1.093, 21.217], [3.632, 0.211, 17.461], [7.295, 9.066, 21.418], [5.544, 6.304, 23.182], [3.733, 1.668, 15.729], [0.291, 2.35, 22.807], [3.885, 3.029, 17.632], [5.544, 10.182, 21.7], [0.295, 6.349, 21.231], [9.041, 8.749, 23.241], [2.041, 10.185, 21.706], [5.54, 3.496, 23.229], [7.325, 6.316, 18.919], [3.027, 5.708, 17.225], [7.389, 10.197, 17.511], [9.971, 10.224, 14.819], [2.041, 1.058, 23.173], [9.041, 10.186, 21.706], [6.086, 3.226, 17.293], [2.046, 4.939, 21.707], [0.563, 5.494, 17.247], [9.039, 1.055, 23.18], [2.03, 0.448, 15.278], [0.269, -0.032, 17.457], [9.902, 7.938, 10.681], [5.468, 9.188, 15.389], [4.57, 0.837, 14.112], [2.286, 9.18, 18.034], [9.496, 3.583, 11.048], [1.795, 2.838, 15.992], [8.967, 8.744, 16.719], [4.089, 3.536, 14.928], [8.759, 10.135, 13.255], [5.606, 5.122, 14.002], [6.84, 3.585, 15.248], [9.185, 5.856, 12.45], [9.06, 3.932, 17.855], [3.163, 2.176, 12.118], [1.977, 4.046, 13.908], [4.087, 8.156, 18.141], [8.982, 8.422, 12.36], [1.343, 8.835, 14.24]]}, "run_times": ["melt and quench of 2 cells with the learned potential PET-MAD, 64 runs (162 atoms): 2,331 to 4,431 s each on 4 vCPUs (AMD EPYC, Intel Xeon).", "r²SCAN relaxation, 128 runs (162 atoms): 132 to 919 s each on 16 vCPUs (AMD EPYC, Intel Xeon).", "HSE06 single point, 4 runs (162 atoms): 407 to 680 s each on 16 vCPUs (AMD EPYC, Intel Xeon)."]}